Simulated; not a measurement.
{"formula": "NaSn(C2O4)F·H2O", "space_group": "P-1", "property": "band gap", "method": {"name": "HSE06, without phonons or spin–orbit coupling, but for the values that name the coupling", "program": "dft", "known_error": "In our tests on 31 oxides and halides of Zn, Cd, Ga, In, Ge, Sn or Sb, HSE06's gap was nearly always narrower than the measured one, by 0.55 eV on average."}, "notes": ["The change that spin–orbit coupling makes to the gap is from HSE06 made self-consistent with it.", "Coordinates of k are in the reciprocal axes of the conventional cell."], "caution": "The crystal's structure or ground state is in some doubt; see the notes after the results.", "structure": {"cell": {"a": 5.938, "b": 6.937, "c": 8.147, "alpha": 109.72, "beta": 108.01, "gamma": 97.42}, "sites": [["Na", "2i", 0.0843, 0.2576, 0.4847], ["Sn", "2i", 0.0822, 0.239, 0.9572], ["H", "2i", 0.3021, 0.7051, 0.8094], ["H", "2i", 0.369, 0.683, 0.633], ["C", "2i", 0.3711, 0.7765, 0.3585], ["C", "2i", 0.4756, 0.8154, 0.2168], ["O", "2i", 0.1432, 0.7642, 0.3197], ["O", "2i", 0.2492, 0.6235, 0.675], ["O", "2i", 0.2979, 0.1522, 0.7388], ["O", "2i", 0.322, 0.8082, 0.066], ["O", "2i", 0.4876, 0.2396, 0.5021], ["F", "2i", 0.0336, 0.0846, 0.1766]], "relaxed_in": "r²SCAN+rVV10", "starting_structure": "a measured one from the Crystallography Open Database"}, "values": {"band_gap_eV": 3.91, "gap_type": "indirect", "valence_top_at": "zone-boundary point k = (0.5, 0, 0)", "conduction_bottom_at": "zone-boundary point k = (0, 0, 0.5)", "least_direct_gap_eV": 3.95, "least_direct_gap_at": "zone-boundary point k = (0.5, 0, 0)", "band_gap_with_spin_orbit_eV": 3.91, "least_direct_gap_with_spin_orbit_eV": 3.95}, "ground_state": {"method": "r²SCAN+rVV10", "program": "dft", "energy_above_hull_meV_per_atom": 109, "band_gap_eV": 3.01, "band_gap_with_spin_orbit_eV": 3.01, "magnetic_order": "none"}, "notes_on_the_results": {"notes": ["The remaining notes are on the crystal's structure and ground state.", "Its volume ends 6% smaller than in the measured structure from which it began."]}, "run_times": {"this_property": ["HSE06 single point with band energies, 2 runs (24 atoms): 18 s (12 k-points, bands at 2 k-points) and 44 s (36 k-points, bands at 7 k-points) on 16 vCPUs (AMD EPYC).", "HSE06+SOC single point with band energies (24 atoms, 12 k-points, bands at 2 k-points): 2.2 min on 16 vCPUs (AMD EPYC).", "Together these used 52 vCPU-minutes."]}}